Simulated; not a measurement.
{"title": "Be dissolved in MoSi₂", "series": ["Be in silicides, between the sites", "Be in silicides, on a metal's site", "Be in silicides, on a non-metal's site", "Guests in MoSi₂, between the sites", "Guests in MoSi₂, on the Mo site", "Guests in MoSi₂, on the Si site"], "method": "Plane-wave PAW DFT in our DFT code, in a neutral periodic cell of the ideal crystal, of fixed size, at 0 K, with no zero-point energy or spin–orbit coupling. The learned potential PET-OMat-S 1.0 proposed starting structures, and gives none of the values. r²SCAN relaxed them with quicker settings: a 2×2×2 k-mesh, a smearing of 0.2 eV, coarser grids, larger cores for a host's late metals, and plane waves that fade out around 390 eV. r²SCAN's energies are single points at those structures, on a 5×5×5 mesh (interpolated from a coarser one) with that cutoff at 450 eV and a search for lower electronic and magnetic states, and are extrapolated from a smearing of 0.1 eV to none. PBEsol, RPBE and optB86b-vdW gave single points on the coarse mesh, with spin only where r²SCAN has moments and with those structures stretched to each one's own lattice, and take r²SCAN's correction for the mesh.", "definitions": "A solution energy is that of putting one guest atom in the crystal, and is positive where that costs energy. The guest comes from hexagonal close-packed Be. A removed host atom goes to a reservoir at either of two limits. Each is where the host meets that pure element (body-centred cubic Mo; diamond-cubic Si) or, if that comes first, where the other element's vacancies cost nothing. Each method has its own limits, which are named as in r²SCAN. These are outer bounds, which ignore antisites, the host's other compounds and any that the guest would form. A relaxation volume is by how much the defect would swell the crystal at a fixed shape (which the bulk modulus also assumes), from the cell's pressure. The strain energy is roughly what that swelling would take off the solution energy, and hasn't been taken off. A route's highest saddle includes the making of any vacancy, and so is its activation energy in equilibrium, along its easiest direction. Routes and sites that aren't listed aren't compared, and may be lower.", "known_errors": "These solution energies haven't been checked against measurements. Interstitials' barriers in compounds haven't been checked against measurements. In compounds, activation energies were on average 51% off the measured ones, and 9 of 10 were too high. That misses our mark for the values. In tests, a final mesh 1.6 times as dense moved 9 solution energies by 0.03 eV on average (0.9% of their size, and 0.06 eV at most). Cells of twice the size moved 15 solution energies by 0.05 eV on average (1.4% of their size, and 0.19 eV at most). VASP in our DFT code's place moved 9 solution energies by 0.01 eV on average (0.3% of their size, and 0.03 eV at most).", "doubts": ["Some of these results are doubtful; see the notes after them."], "host": {"name": "MoSi₂", "structure": "tetragonal MoSi₂ type", "space_group": "I4/mmm (139)", "r²SCAN lattice constants, Å": [3.202, 3.202, 7.819], "r²SCAN bulk modulus, GPa": 219, "supercell": "192 sites, at least 15.01 Å from their images", "formation energy, eV per atom": {"r²SCAN": -0.47, "PBEsol": -0.6, "RPBE": -0.46, "optB86b-vdW": -0.46}, "r²SCAN mean Bader charges, e": {"Mo": 0.15, "Si": -0.08}, "r²SCAN chemical potentials, in eV from the pure elements'": {"Mo-rich": {"Mo": 0.0, "Si": -0.71}, "Si-rich": {"Mo": -1.41, "Si": 0.0}}}, "sites": {"on the Mo site": {"solution energy, eV": {"against pure Mo": {"r²SCAN": 4.19, "PBEsol": 3.87, "RPBE": 3.74, "optB86b-vdW": 3.79}, "Mo-rich": {"r²SCAN": 4.19, "PBEsol": 3.87, "RPBE": 3.74, "optB86b-vdW": 3.79}, "Si-rich": {"r²SCAN": 2.78, "PBEsol": 2.06, "RPBE": 2.36, "optB86b-vdW": 2.41}}, "agreement": "r²SCAN, PBEsol, RPBE and optB86b-vdW put its value against pure Mo from 3.74 to 4.19 eV, a spread of 11% of r²SCAN's value.", "in r²SCAN": {"guest's nearest atoms' distances, Å": {"Si": [2.58, 2.58, 2.61, 2.61, 2.63, 2.63, 2.64, 2.64, 2.67, 2.67], "Mo": [3.12, 3.15, 3.21, 3.24]}, "guest's Bader charge, e": 1.47, "guest's Bader volume, Å³": 3.1, "guest's moment, μB": 0.0, "relaxation volume, Å³": -1.0, "those distances in the perfect crystal, Å": {"Si": [2.6, 2.6, 2.6, 2.6, 2.6, 2.6, 2.6, 2.6, 2.62, 2.62], "Mo": [3.2, 3.2, 3.2, 3.2]}, "guest's distance from the site, Å": 0.06, "largest move of a host atom, Å": 0.04, "strain energy of the fixed cell, eV": 0.0, "atoms around the guest (x y z from it, Å)": "Si -1.60 -1.57 -1.28; Si -1.60 -1.57 1.28; Si 1.65 -1.56 1.28; Si 1.65 -1.56 -1.28; Si 0.02 0.06 2.63; Si 0.02 0.06 -2.63; Si -1.59 1.68 1.28; Si -1.59 1.68 -1.28; Si 1.64 1.68 -1.27; Si 1.64 1.68 1.27; Mo 0.03 -3.12 0.00; Mo -3.15 0.06 0.00; Mo 3.21 0.06 0.00; Mo 0.03 3.24 0.00"}}, "on the Si site": {"in r²SCAN": {"guest's nearest atoms' distances, Å": {"Si": [2.46, 2.55, 2.55, 2.55, 2.55, 3.17, 3.17, 3.17, 3.17], "Mo": [2.62, 2.62, 2.62, 2.62, 2.68]}, "guest's moment, μB": 0.0, "those distances in the perfect crystal, Å": {"Si": [2.58, 2.63, 2.63, 2.63, 2.63, 3.2, 3.2, 3.2, 3.2], "Mo": [2.6, 2.6, 2.6, 2.6, 2.62]}, "guest's distance from the site, Å": 0.02, "largest move of a host atom, Å": 0.09, "strain energy of the fixed cell, eV": 0.0, "atoms around the guest (x y z from it, Å)": "Si 0.00 0.00 -2.46; Si 1.54 -1.54 1.33; Si 1.54 1.54 1.33; Si -1.54 1.54 1.32; Si -1.54 -1.54 1.33; Mo 1.62 -1.62 -1.28; Mo 1.62 1.62 -1.27; Mo -1.62 -1.62 -1.28; Mo -1.62 1.62 -1.28; Mo 0.00 0.00 2.68; Si 3.17 0.00 0.02; Si 0.00 -3.17 0.02; Si -3.17 0.00 0.02; Si 0.00 3.17 0.02"}}, "added, as an interstitial": {"solution energy, eV": {"r²SCAN": 1.99, "PBEsol": 2.04, "RPBE": 1.95, "optB86b-vdW": 1.92}, "agreement": "r²SCAN, PBEsol, RPBE and optB86b-vdW put it from 1.92 to 2.04 eV, a spread of 6% of r²SCAN's value.", "in r²SCAN": {"form": "The guest lies off the sites, 1.73 Å from the nearest.", "guest's nearest atoms' distances, Å": {"Si": [2.02, 2.02, 2.02, 2.02], "Mo": [2.5, 2.5, 2.5, 2.5]}, "guest's Bader charge, e": 1.35, "guest's Bader volume, Å³": 2.1, "guest's moment, μB": 0.0, "relaxation volume, Å³": 9.3, "atoms around the guest (x y z from it, Å)": "Si -1.88 0.00 -0.73; Si 0.00 -1.88 0.73; Si 0.00 1.88 0.73; Si 1.88 0.00 -0.73; Mo 0.00 -1.59 -1.92; Mo 0.00 1.59 -1.92; Mo 1.59 0.00 1.92; Mo -1.59 0.00 1.92", "strain energy of the fixed cell, eV": 0.02}}}, "notes_on_the_results": {"doubts": ["In r²SCAN the guest and a vacancy on the Si sites still repel by 0.57 eV when 4.52 Å apart. If that comes from the cell's size, that site's solution, binding and activation energies are off by up to as much.", "The route as an interstitial has doubts, which its own record lists.", "The route by Si vacancies has doubts, which its own record lists."]}, "run_times": ["r²SCAN relaxation of the perfect supercell, in our DFT code (192 atoms): 129 s on 16 vCPUs (AMD EPYC).", "r²SCAN single points at the full cutoff, on the fine mesh with a search for lower electronic states, and on the coarse mesh, in our DFT code (192 atoms): 718 s on 32 vCPUs (AMD EPYC).", "single points in PBEsol, RPBE, optB86b-vdW, in our DFT code (192 atoms): 216 s on 8 vCPUs (AMD EPYC).", "relaxations of a reference crystal or molecule in each functional, in our DFT code, 8 runs (1 to 8 atoms): 5 to 59 s each on 8 vCPUs (AMD EPYC, Intel Xeon).", "a search for single sites' forms with the learned potential PET-OMat-S 1.0, which only proposes structures, 2 runs (192 atoms): 75 to 111 s each on 4 vCPUs (AMD EPYC).", "r²SCAN relaxations of one site, in our DFT code, 2 runs (192 atoms): 179 to 193 s each on 8 vCPUs (AMD EPYC).", "r²SCAN single points at the full cutoff, on the fine mesh with a search for lower electronic states, and on the coarse mesh, in our DFT code, 5 runs (192 to 193 atoms): 49 to 54 s each on one H100.", "single points in PBEsol, RPBE, optB86b-vdW, in our DFT code, 3 runs (192 to 193 atoms): 14 to 35 s each on one H100.", "a search for forms and paths with the learned potential PET-OMat-S 1.0, which only proposes structures (193 atoms): 2,611 s on 8 vCPUs (Intel Xeon).", "a stretch of the search for the lowest path, which is many r²SCAN relaxations and elastic bands, in our DFT code (193 atoms): 195 s on one H100."]}